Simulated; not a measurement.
{"formula": "CuF2", "space_group": "Pbca", "property": "relaxed structure and formation energy", "method": {"name": "r²SCAN", "program": "dft", "known_error": "On oxides and halides in our tests, it missed measured formation enthalpies by 0.07 eV per atom and volumes by 1% on average. Its competing phases and elements may have used any of our builds. Put on one zero, their energies agreed within 0.13 meV per atom in nine of ten, but about one magnetic run in fifty ended in another state."}, "notes": ["A learned potential took the relaxation's first steps, and DFT finished it. No distortion of lower symmetry was looked for, except any that an order of spins or orbitals brings, so the crystal may be unstable against one.", "The hull is built from a list of measured and predicted phases of these elements, in the same method. Most of those were relaxed by a learned potential and then loosely by DFT, which in a few left the potential's cell as it was.", "In our tests the cohesive energies of 22 transition metals missed by 0.4 eV per atom on average, and a compound carries its elements' errors in proportion.", "The formation energy is relative to fcc Cu and F₂ molecules.", "r²SCAN can choose the wrong magnetic order, or give one to a crystal that really has none."], "caution": "Some of these results are doubtful; see the notes after them.", "structure": {"cell": {"a": 4.673, "b": 5.072, "c": 5.552}, "sites": [["Cu", "4a", 0, 0, 0], ["F", "8c", 0.1767, 0.1886, 0.381]], "relaxed_in": "r²SCAN", "before_relaxation": {"source": "a calculated one from the Alexandria database", "space_group": "Pbca", "cell": {"a": 4.728, "b": 5.108, "c": 5.678}, "sites": [["Cu", "4a", 0, 0, 0], ["F", "8c", 0.1731, 0.1854, 0.3765]]}}, "values": {"formation_energy_eV_per_atom": -1.82, "energy_above_hull_meV_per_atom": 13, "cohesive_energy_eV_per_atom": 3.7, "band_gap_eV": 1.68, "gap_is_direct": false, "least_direct_gap_eV": 1.8, "density_g_per_cm3": 5.12, "volume_Å3_per_atom": 10.97, "magnetic_order": "antiferromagnetic", "kind_of_order_is_decided_in_this_method": true, "net_moment_μB_per_formula_unit": 0.0, "dimensions_of_bonding": 3, "is_polar": false, "nearest_neighbours_Å": {"Cu–F": 1.9}, "neighbours": {"Cu": "6 F (2 at 1.90, 2 at 1.91 and 2 at 2.46 Å)", "F": "3 Cu (1 at 1.90, 1 at 1.91 and 1 at 2.46 Å, the nearest two 130° apart)"}, "shortest_distances_of_other_pairs_Å": {"Cu–Cu": 3.45}, "lowest_mixture_of_other_formulas": [{"formula": "Cu2F5", "space_group": "P-1", "share_of_atoms": 0.583, "formation_energy_eV_per_atom": -1.718, "structure_is_by_analogy": true}, {"formula": "Cu2F3", "space_group": "C2/c", "share_of_atoms": 0.417, "formation_energy_eV_per_atom": -1.536, "structure_is_by_analogy": true}], "energy_above_that_mixture_meV_per_atom": -178}, "measured": ["Measured on CuF2 (P21/c): cohesive energy 3.55 eV per atom (heats of formation).", "Measured on CuF2 (P21/c): density 4.85 g/cm³.", "Measured on CuF2 (P21/c): formation enthalpy -549.2 kJ/mol (298 K).", "Measured on CuF2 (P21/c): formation enthalpy -542.7 kJ/mol (298 K).", "Measured on CuF2 (P21/c): formation enthalpy -1.86 eV/atom (298 K).", "Measured on CuF2 (P21/c): volume 11.45 Å³/atom (diffraction).", "Measured on CuF2 (P21/c): volume 11.57 Å³/atom (diffraction)."], "notes_on_the_results": {"notes": ["Through its 6 F, Cu shares corners with 12 Cu (Cu–F–Cu 112 to 130°).", "The strongest bonds, judged by their lengths, form layers, but the longer bonds between those, of which the shortest is Cu–F at 2.46 Å, add up to enough for the network to count as three-dimensional.", "The crystal lies 13 meV per atom above another structure of this formula, a measured one (COD 1533167) in space group P2_1/c. That structure has a formation energy of −1.833 eV per atom and 11.4 Å³ per atom, and is listed with 6 atoms in its primitive cell. On its own mesh of k-points, that structure's gap is 1.3 eV in r²SCAN (a full calculation may find another magnetic order, and a gap that differs by about 1 eV).", "The band gap is indirect, from Γ to the zone-boundary point k = (0.5, 0.5, 0). The least direct gap lies at a point near k = (0.38, 0.44, 0.33). Here k is in the reciprocal axes of the conventional cell.", "Without a U, the gap in r²SCAN of a compound with moments on an open d shell can be several times too narrow."]}, "run_times": {"relaxation_and_ground_state": ["The learned potential PET-MAD, first guess at the structure, which DFT may not use (12 atoms): 13 s on 4 vCPUs (AMD EPYC).", "r²SCAN single point, 18 runs: from 5 s (12 atoms, 72 k-points, light settings) to 21 s (24 atoms, 36 k-points, spin-polarised, light settings) on 4 vCPUs (AMD EPYC), summing to 3.6 min.", "r²SCAN single point, 3 runs (24 atoms, spin-polarised, light settings): from 7 s (36 k-points) to 9 s (48 k-points) on 16 vCPUs (AMD EPYC), summing to 25 s.", "r²SCAN relaxation, 4 runs (12 atoms, spin-polarised): from 10 s to 16 s (both of those: 300 k-points, 2 steps) on 16 vCPUs (AMD EPYC), summing to 51 s.", "r²SCAN single point with band energies, 2 runs (12 atoms, 300 k-points, spin-polarised): 14 s (bands at 76 k-points) and 18 s (bands at 164 k-points) on 16 vCPUs (AMD EPYC).", "Together these used 44 vCPU-minutes."]}}